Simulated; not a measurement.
{"formula": "SiC", "space_group": "F-43m", "property": "the optical frequencies, with the atoms that move in each", "method": {"name": "lattice dynamics at Γ, starting from the crystal as relaxed in LAK", "program": "VASP 6.6.1", "run_in": "LAK", "as_run": ["VASP calculated the vibrations at Γ from displacements in LAK, for the relaxed crystal."], "in_general": "The harmonic frequencies at the zone centre of the primitive cell are calculated in the ground state's own method and magnetic order, for a metal or an insulator. They leave out the longitudinal shift, anharmonicity and the rest of the zone, so they can't show that a crystal is stable. Against 15 or more crystals' measurements, r²SCAN's and HSE06's highest frequency was typically 2 or 3% off, more if soft. Our DFT code gives the force constants, or VASP the forces on displaced atoms, from which our own scripts take them. The scripts impose the crystal's symmetry and the acoustic sum rule, and find the modes."}, "notes": ["VASP calculated the vibrations at Γ from displacements in LAK, for the relaxed crystal."], "structure": {"cell": {"a": 4.367}, "sites": [["Si", "4a", 0, 0, 0], ["C", "4c", 0.25, 0.25, 0.25]], "relaxed_in": "LAK", "starting_structure": "a measured one from the Crystallography Open Database"}, "values": {"lowest_optical_vibration_at_Γ_in_cm⁻¹": 801, "highest_vibration_at_Γ_without_the_longitudinal_shift_in_cm⁻¹": 801}, "notes_on_the_results": {"notes": ["Optical vibrations at Γ in cm⁻¹: 801 (×3). Its kinetic energy is 70% C and 30% Si. In a polar crystal these are the transverse frequencies.", "Each element's frequency in cm⁻¹, if one of its atoms moved in every primitive cell, all in step, with the other atoms held, as a root mean square over sites and directions: Si 438 and C 670. That leaves out the forces between an atom and its own copies, the nearest 3.1 Å away, so an atom that moved alone could be far faster. The root mean square of all the frequencies at Γ, with the three acoustic ones as zero, is 566 cm⁻¹."]}, "run_times": {"this_calculation": ["VASP, LAK forces in one displaced cell for Γ phonons, 4 runs (2 atoms, 432 k-points): 10 to 31 s each on 16 vCPUs, summing to 80 s."]}}